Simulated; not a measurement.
{"material": "BiLuO₃/Ba₀.₅Pb₀.₅ZrO₃ on Ba₀.₅Pb₀.₅ZrO₃(001)", "family": "junctions of perovskite oxides", "design": {"substrate": "Ba0.5Pb0.5ZrO3", "face": "001", "first": "BiLuO3", "second": "Ba0.5Pb0.5ZrO3"}, "junction": "BiLuO₃/Ba₀.₅Pb₀.₅ZrO₃ on Ba₀.₅Pb₀.₅ZrO₃(001)", "structure": "perovskite", "substrate": "Ba₀.₅Pb₀.₅ZrO₃", "face": "(001)", "method": {"program": "dft", "version": "0.2.0 for most permittivities and relaxations of superlattices", "settings": "PAW at 520 eV. Each layer is relaxed in r²SCAN as a strained bulk crystal. Its band edges are those of a dielectric-dependent hybrid, which is PBE0 with its share of exact exchange set once to the inverse of the layer's electronic permittivity in r²SCAN. r²SCAN adds the shifts from a finer k-mesh and from spin–orbit coupling. The potentials at the atoms of an r²SCAN superlattice line up the two layers, whose middles are held while the interfaces relax, and the barriers are the mean of its two interfaces'."}, "check_against_measurements": {"summary": "The barrier for holes was compared with five measured junctions (Schafranek et al., 2011; Treske et al., 2015; Baniecki et al., 2017; Kim et al., 2019; Hoffmann et al., 2026), which are too few for a verdict. Two of the five are photoemission values that their authors think 0.3 and 0.4 eV too small, and two more junctions were left out since laboratories disagree. Its mean error was 0.58 eV in a value, more than the measured values' mean size of 0.34 eV, and 0.43 eV in a change between two junctions, which beats predicting no change (0.73 eV) only through one of the five. Two barriers calculated as 1.1 eV were measured as 0.16 and 0.30 eV, and one calculated as −0.54 eV as 0.15 eV. HSE06, which hadn't been chosen beforehand, did better on the same five, with 0.37 eV in a value and 0.16 eV in a change. The barrier for electrons did worse than predicting no change, with a mean error of 1.2 eV on six junctions, whose values were derived from valence offsets and gaps, or from tunnelling fits that their authors call underestimates (Kim et al., 2017 and 2019; Cho et al., 2021). Alloys and the gaps are unchecked.", "properties": {"barrier for holes": {"bar": "missed, with too few cases, an error in a change of 0.43 eV, against a bar of 0.35 and 0.73 for predicting no change, and an error in a value of 0.58 eV, against a bar of 0.17", "least_change_taken_as_resolved": "0.75 eV"}}, "failed": {"barrier for electrons": "an error in a change of 0.83 eV, against a bar of 0.13 and 0.27 for predicting no change"}}, "warnings": "An alloy is one small ordered cell, the interfaces are undoped, and the atoms don't vibrate. Whether a layer could be grown, or would relax its strain, separate or take another structure, is untested. Each bulk layer keeps a centre of inversion, so a ferroelectric is calculated unpolarised. The superlattice's free planes can polarise. In five junctions with a titanate, barring their moves in the plane changed the r²SCAN line-up by up to 0.05 eV. Relaxed in the DFT code's r²SCAN, eleven alloys' lattice constants lay from 0.1% below to 0.8% above the interpolated ones, so an alloy's strains can be out by that much. Two B cations in equal amounts are in rock-salt order, whose gap may be far from a random alloy's. The layers share an AO plane at one interface and a BO₂ plane at the other, and the barriers are the mean of the two. Those planes leave no charge even where the cations' valences differ, so any electron gas is left out.", "definitions": "The barrier for electrons is the second layer's conduction edge less the first's, and that for holes is the first's valence edge less the second's. Of the four methods, the last is the result, and the only one that the check against measurements speaks of. The substrate only sets the lattice in the plane. Strain is positive under tension, against a lattice that in an alloy is interpolated linearly between calculated ones.", "barriers_from_the_first_layer_into_the_second_eV": {"r²SCAN": {"electrons": -0.042, "holes": 0.331}, "HSE06": {"electrons": 0.062, "holes": 0.349}, "dielectric-dependent hybrid": {"electrons": 0.069, "holes": 0.378}, "that hybrid with spin–orbit coupling": {"electrons": 0.465, "holes": 0.366}}, "calculated_alignment": "straddling (type I)", "layers": [{"material": "BiLuO₃", "is_an_ordered_model_of_an_alloy": false, "strains_along_the_cell_vectors_in_the_plane_percent": [0.2, 0.2], "principal_strains_in_the_plane_percent": [0.2, 0.2], "strain_along_the_growth_percent": -0.58, "mean_bonds_A": {"Lu–O": 2.233}, "mean_B_O_B_angles_degrees": {"in the plane": 138.2, "across the plane": 135.2}, "electronic_permittivity_r2scan": 5.44, "share_of_exact_exchange": 0.184, "orbitals_of_the_edges_r2scan": {"valence": {"O 2p": 0.771, "Lu 4f": 0.031, "Bi 6s": 0.18, "Bi 6p": 0.015}, "conduction": {"O 2s": 0.154, "O 2p": 0.153, "Lu 5s": 0.006, "Lu 6s": 0.025, "Lu 5d": 0.135, "Bi 6p": 0.526}}, "gap_eV": {"r²SCAN": 3.203, "HSE06": 3.827, "dielectric-dependent hybrid": 4.076, "that hybrid with spin–orbit coupling": 3.556}, "structure_before_relaxing_A": {"symbols": ["O", "O", "O", "O", "O", "O", "O", "O", "O", "O", "O", "O", "Lu", "Lu", "Lu", "Lu", "Bi", "Bi", "Bi", "Bi"], "cell": [[5.896, 0.0, 0.0], [0.0, 5.896, 0.0], [0.0, 0.0, 8.310835]], "positions": [[1.3266, 1.6214, -0.207777], [4.2746, 1.3266, 0.207777], [1.6214, 4.5694, -0.207777], [4.5694, 4.2746, 0.207777], [0.294792, 0.0, 2.077709], [2.653208, 2.948, 2.077709], [1.3266, 1.6214, 4.363194], [4.2746, 1.3266, 3.947641], [1.6214, 4.5694, 4.363194], [4.5694, 4.2746, 3.947641], [-0.294792, 0.0, 6.233126], [3.242792, 2.948, 6.233126], [0.0, 0.0, 0.0], [2.948, 2.948, 0.0], [0.0, 0.0, 4.155417], [2.948, 2.948, 4.155417], [2.948, 0.0, 2.077709], [0.0, 2.948, 2.077709], [2.948, 0.0, 6.233126], [0.0, 2.948, 6.233126]]}, "structure_after_relaxing_A": {"symbols": ["O", "O", "O", "O", "O", "O", "O", "O", "O", "O", "O", "O", "Lu", "Lu", "Lu", "Lu", "Bi", "Bi", "Bi", "Bi"], "cell": [[5.896, 0.0, 0.0], [0.0, 5.896, 0.0], [0.0, 0.0, 8.272865]], "positions": [[1.037359, 1.876293, 7.74084], [3.985359, 1.071707, 0.532024], [1.910641, 4.824293, 7.74084], [4.858641, 4.019707, 0.532024], [0.817785, 0.239655, 2.068216], [2.130215, 3.187655, 2.068216], [1.037359, 1.876293, 4.668457], [3.985359, 1.071707, 3.604408], [1.910641, 4.824293, 4.668457], [4.858641, 4.019707, 3.604408], [5.078215, -0.239655, 6.204649], [3.765785, 2.708345, 6.204649], [0.0, 0.0, 0.0], [2.948, 2.948, 0.0], [-0.0, 0.0, 4.136432], [2.948, 2.948, 4.136432], [2.99687, -0.190056, 2.068216], [-0.04887, 2.757944, 2.068216], [2.89913, 0.190056, 6.204649], [0.04887, 3.138056, 6.204649]]}}, {"material": "Ba₀.₅Pb₀.₅ZrO₃", "is_an_ordered_model_of_an_alloy": true, "strains_along_the_cell_vectors_in_the_plane_percent": [0.0, 0.0], "principal_strains_in_the_plane_percent": [0.0, 0.0], "strain_along_the_growth_percent": 0.57, "mean_bonds_A": {"Zr–O": 2.106}, "mean_B_O_B_angles_degrees": {"in the plane": 166.5, "across the plane": 163.1}, "electronic_permittivity_r2scan": 5.12, "share_of_exact_exchange": 0.195, "orbitals_of_the_edges_r2scan": {"valence": {"O 2p": 0.791, "Pb 6s": 0.2}, "conduction": {"O 2s": 0.007, "O 2p": 0.02, "Zr 4d": 0.905, "Pb 6p": 0.067}}, "gap_eV": {"r²SCAN": 3.491, "HSE06": 4.238, "dielectric-dependent hybrid": 4.523, "that hybrid with spin–orbit coupling": 4.388}, "structure_before_relaxing_A": {"symbols": ["O", "O", "O", "O", "O", "O", "O", "O", "O", "O", "O", "O", "Zr", "Zr", "Zr", "Zr", "Ba", "Pb", "Ba", "Pb"], "cell": [[5.896, 0.0, 0.0], [0.0, 5.896, 0.0], [0.0, 0.0, 8.339]], "positions": [[1.3266, 1.6214, -0.208455], [4.2746, 1.3266, 0.208455], [1.6214, 4.5694, -0.208455], [4.5694, 4.2746, 0.208455], [0.294828, 0.0, 2.08475], [2.653172, 2.948, 2.08475], [1.3266, 1.6214, 4.377955], [4.2746, 1.3266, 3.961045], [1.6214, 4.5694, 4.377955], [4.5694, 4.2746, 3.961045], [-0.294828, 0.0, 6.25425], [3.242828, 2.948, 6.25425], [0.0, 0.0, 0.0], [2.948, 2.948, 0.0], [0.0, 0.0, 4.1695], [2.948, 2.948, 4.1695], [2.948, 0.0, 2.08475], [0.0, 2.948, 2.08475], [2.948, 0.0, 6.25425], [0.0, 2.948, 6.25425]]}, "structure_after_relaxing_A": {"symbols": ["O", "O", "O", "O", "O", "O", "O", "O", "O", "O", "O", "O", "Zr", "Zr", "Zr", "Zr", "Ba", "Pb", "Ba", "Pb"], "cell": [[5.896, 0.0, 0.0], [0.0, 5.896, 0.0], [0.0, 0.0, 8.386213]], "positions": [[1.345693, 1.602285, 8.161794], [4.277226, 1.329272, -0.000574], [1.618774, 4.566728, 8.386787], [4.550307, 4.293715, 0.22442], [0.148348, 0.273035, 2.096553], [2.67568, 2.798966, 2.096553], [1.345693, 1.602285, 4.417526], [4.277226, 1.329272, 4.19368], [1.618774, 4.566728, 4.192533], [4.550307, 4.293715, 3.968687], [5.747652, -0.273035, 6.28966], [3.22032, 3.097034, 6.28966], [0.0, 0.0, 0.0], [2.948, 2.948, 0.0], [0.0, 0.0, 4.193107], [2.948, 2.948, 4.193107], [2.993153, -0.044964, 2.096553], [0.171545, 2.777278, 2.096553], [2.902847, 0.044964, 6.28966], [-0.171545, 3.118722, 6.28966]]}}], "superlattice": {"thicknesses_A": {"Ba₀.₅Pb₀.₅ZrO₃": 23.1, "BiLuO₃": 26.9}, "atoms_held": [1, 3, 6, 8, 11, 14, 17, 20, 23, 26, 29, 31, 34, 36, 39, 42, 45, 48, 51, 53, 56, 59, 63, 66, 70, 73, 76, 79, 82, 85, 89, 92, 95, 98, 102, 105, 108, 111, 115, 118], "structure_before_relaxing_A": {"symbols": ["O", "O", "O", "O", "O", "O", "O", "O", "O", "O", "O", "O", "O", "O", "O", "O", "O", "O", "O", "O", "O", "O", "O", "O", "O", "O", "O", "O", "O", "O", "O", "O", "O", "Zr", "Zr", "Zr", "Zr", "Zr", "Zr", "Zr", "Zr", "Zr", "Zr", "Zr", "Ba", "Ba", "Ba", "Pb", "Pb", "Pb", "Ba", "Ba", "Pb", "Pb", "Pb", "O", "O", "O", "O", "O", "O", "O", "O", "O", "O", "O", "O", "O", "O", "O", "O", "O", "O", "O", "O", "O", "O", "O", "O", "O", "O", "O", "O", "O", "O", "O", "O", "O", "O", "O", "O", "O", "O", "O", "Lu", "Lu", "Lu", "Lu", "Lu", "Lu", "Lu", "Lu", "Lu", "Lu", "Lu", "Lu", "Lu", "Bi", "Bi", "Bi", "Bi", "Bi", "Bi", "Bi", "Bi", "Bi", "Bi", "Bi", "Bi", "Bi"], "cell": [[5.896, 0.0, 0.0], [0.0, 5.896, 0.0], [0.0, 0.0, 49.948897]], "positions": [[1.345693, 1.602285, 49.724478], [1.345693, 1.602285, 8.161794], [1.345693, 1.602285, 16.548007], [4.277226, 1.329272, 8.385639], [4.277226, 1.329272, 16.771852], [1.618774, 4.566728, 0.000574], [1.618774, 4.566728, 8.386787], [1.618774, 4.566728, 16.773], [4.550307, 4.293715, 8.610633], [4.550307, 4.293715, 16.996846], [0.148348, 0.273035, 2.096553], [0.148348, 0.273035, 10.482766], [0.148348, 0.273035, 18.868979], [2.67568, 2.798966, 2.096553], [2.67568, 2.798966, 10.482766], [2.67568, 2.798966, 18.868979], [1.345693, 1.602285, 4.417526], [1.345693, 1.602285, 12.803739], [1.345693, 1.602285, 21.189952], [4.277226, 1.329272, 4.19368], [4.277226, 1.329272, 12.579893], [4.277226, 1.329272, 20.966106], [1.618774, 4.566728, 4.192533], [1.618774, 4.566728, 12.578746], [1.618774, 4.566728, 20.964959], [4.550307, 4.293715, 3.968687], [4.550307, 4.293715, 12.3549], [4.550307, 4.293715, 20.741113], [5.747652, 5.622965, 6.28966], [5.747652, 5.622965, 14.675873], [3.22032, 3.097034, 6.28966], [3.22032, 3.097034, 14.675873], [3.22032, 3.097034, 23.062086], [-0.0, -0.0, -0.0], [-0.0, -0.0, 8.386213], [-0.0, -0.0, 16.772426], [2.948, 2.948, 8.386213], [2.948, 2.948, 16.772426], [-0.0, -0.0, 4.193107], [-0.0, -0.0, 12.57932], [-0.0, -0.0, 20.965533], [2.948, 2.948, 4.193107], [2.948, 2.948, 12.57932], [2.948, 2.948, 20.965533], [2.993153, 5.851036, 2.096553], [2.993153, 5.851036, 10.482766], [2.993153, 5.851036, 18.868979], [0.171545, 2.777278, 2.096553], [0.171545, 2.777278, 10.482766], [0.171545, 2.777278, 18.868979], [2.902847, 0.044964, 6.28966], [2.902847, 0.044964, 14.675873], [5.724455, 3.118722, 6.28966], [5.724455, 3.118722, 14.675873], [5.724455, 3.118722, 23.062086], [1.037359, 1.876293, 24.598277], [1.037359, 1.876293, 32.871142], [1.037359, 1.876293, 41.144007], [3.985359, 1.071707, 25.662326], [3.985359, 1.071707, 33.935191], [3.985359, 1.071707, 42.208056], [3.985359, 1.071707, 0.532024], [1.910641, 4.824293, 24.598277], [1.910641, 4.824293, 32.871142], [1.910641, 4.824293, 41.144007], [4.858641, 4.019707, 25.662326], [4.858641, 4.019707, 33.935191], [4.858641, 4.019707, 42.208056], [4.858641, 4.019707, 0.532024], [0.817785, 0.239655, 27.198518], [0.817785, 0.239655, 35.471383], [0.817785, 0.239655, 43.744248], [2.130215, 3.187655, 27.198518], [2.130215, 3.187655, 35.471383], [2.130215, 3.187655, 43.744248], [1.037359, 1.876293, 29.798759], [1.037359, 1.876293, 38.071624], [1.037359, 1.876293, 46.344489], [3.985359, 1.071707, 28.73471], [3.985359, 1.071707, 37.007575], [3.985359, 1.071707, 45.28044], [1.910641, 4.824293, 29.798759], [1.910641, 4.824293, 38.071624], [1.910641, 4.824293, 46.344489], [4.858641, 4.019707, 28.73471], [4.858641, 4.019707, 37.007575], [4.858641, 4.019707, 45.28044], [5.078215, 5.656345, 23.062086], [5.078215, 5.656345, 31.334951], [5.078215, 5.656345, 39.607816], [5.078215, 5.656345, 47.880681], [3.765785, 2.708345, 31.334951], [3.765785, 2.708345, 39.607816], [3.765785, 2.708345, 47.880681], [-0.0, -0.0, 25.130302], [-0.0, -0.0, 33.403167], [-0.0, -0.0, 41.676032], [2.948, 2.948, 25.130302], [2.948, 2.948, 33.403167], [2.948, 2.948, 41.676032], [2.948, 2.948, 0.0], [-0.0, -0.0, 29.266734], [-0.0, -0.0, 37.539599], [-0.0, -0.0, 45.812464], [2.948, 2.948, 29.266734], [2.948, 2.948, 37.539599], [2.948, 2.948, 45.812464], [2.99687, 5.705944, 27.198518], [2.99687, 5.705944, 35.471383], [2.99687, 5.705944, 43.744248], [5.84713, 2.757944, 27.198518], [5.84713, 2.757944, 35.471383], [5.84713, 2.757944, 43.744248], [2.89913, 0.190056, 23.062086], [2.89913, 0.190056, 31.334951], [2.89913, 0.190056, 39.607816], [2.89913, 0.190056, 47.880681], [0.04887, 3.138056, 31.334951], [0.04887, 3.138056, 39.607816], [0.04887, 3.138056, 47.880681]]}, "structure_after_relaxing_A": {"symbols": ["O", "O", "O", "O", "O", "O", "O", "O", "O", "O", "O", "O", "O", "O", "O", "O", "O", "O", "O", "O", "O", "O", "O", "O", "O", "O", "O", "O", "O", "O", "O", "O", "O", "Zr", "Zr", "Zr", "Zr", "Zr", "Zr", "Zr", "Zr", "Zr", "Zr", "Zr", "Ba", "Ba", "Ba", "Pb", "Pb", "Pb", "Ba", "Ba", "Pb", "Pb", "Pb", "O", "O", "O", "O", "O", "O", "O", "O", "O", "O", "O", "O", "O", "O", "O", "O", "O", "O", "O", "O", "O", "O", "O", "O", "O", "O", "O", "O", "O", "O", "O", "O", "O", "O", "O", "O", "O", "O", "O", "Lu", "Lu", "Lu", "Lu", "Lu", "Lu", "Lu", "Lu", "Lu", "Lu", "Lu", "Lu", "Lu", "Bi", "Bi", "Bi", "Bi", "Bi", "Bi", "Bi", "Bi", "Bi", "Bi", "Bi", "Bi", "Bi"], "cell": [[5.896, 0.0, 0.0], [0.0, 5.896, 0.0], [0.0, 0.0, 49.948897]], "positions": [[1.124122, 1.717295, 49.436804], [1.345693, 1.602285, 8.161794], [1.46175, 1.500393, 16.512642], [4.277226, 1.329272, 8.385639], [4.421505, 1.478337, 16.898679], [1.818002, 4.816495, -0.464193], [1.618774, 4.566728, 8.386787], [1.562411, 4.519049, 16.699474], [4.550307, 4.293715, 8.610633], [4.455686, 4.403369, 16.986101], [0.240034, -0.146134, 2.064178], [0.148348, 0.273035, 10.482766], [0.261654, 0.213392, 18.871386], [2.668939, 2.971397, 2.116477], [2.67568, 2.798966, 10.482766], [2.682954, 2.854735, 18.874291], [1.499165, 1.41117, 4.390309], [1.345693, 1.602285, 12.803739], [1.500249, 1.484694, 21.318052], [4.347949, 1.370932, 4.125069], [4.277226, 1.329272, 12.579893], [4.516633, 1.565414, 20.617059], [1.49188, 4.425752, 4.338124], [1.618774, 4.566728, 12.578746], [1.527573, 4.476233, 21.13801], [4.494471, 4.325137, 3.961664], [4.550307, 4.293715, 12.3549], [4.425748, 4.448948, 20.655557], [5.697201, 5.628705, 6.286902], [5.747652, 5.622965, 14.675873], [3.25588, 3.084462, 6.292753], [3.22032, 3.097034, 14.675873], [3.43469, 2.688905, 23.005824], [-0.079614, 0.040998, -0.030362], [0.0, 0.0, 8.386213], [0.005996, -0.018545, 16.785798], [2.948, 2.948, 8.386213], [2.887928, 2.963238, 16.786708], [-0.002317, 0.045491, 4.201028], [0.0, 0.0, 12.57932], [-0.016122, -0.054051, 20.968993], [2.893388, 2.9388, 4.175621], [2.948, 2.948, 12.57932], [2.975774, 3.001557, 20.934036], [2.932493, 5.859451, 2.175004], [2.993153, 5.851036, 10.482766], [2.949505, 5.89273, 18.860703], [-0.047767, 3.208115, 2.200703], [0.171545, 2.777278, 10.482766], [-0.138402, 2.692272, 18.826049], [2.910966, 0.032, 6.306366], [2.902847, 0.044964, 14.675873], [5.700859, 3.173892, 6.306519], [5.724455, 3.118722, 14.675873], [5.97322, 2.761626, 22.864493], [1.341376, 1.670691, 24.539704], [1.037359, 1.876293, 32.871142], [1.040811, 1.871365, 41.131831], [3.971681, 1.006205, 25.406176], [3.985359, 1.071707, 33.935191], [3.984084, 1.069918, 42.203354], [4.117502, 1.077588, 0.184519], [1.986553, 4.866894, 24.777174], [1.910641, 4.824293, 32.871142], [1.905974, 4.818907, 41.130268], [4.903651, 3.991188, 25.665386], [4.858641, 4.019707, 33.935191], [4.856401, 4.021915, 42.212559], [4.864064, 4.073376, 0.24661], [0.808293, 0.253546, 27.192706], [0.817785, 0.239655, 35.471383], [0.83662, 0.24132, 43.738506], [2.144598, 3.2235, 27.213231], [2.130215, 3.187655, 35.471383], [2.117233, 3.191848, 43.73311], [1.048774, 1.885277, 29.785441], [1.037359, 1.876293, 38.071624], [1.070282, 1.85585, 46.375414], [4.036322, 1.119631, 28.630227], [3.985359, 1.071707, 37.007575], [4.00174, 1.076206, 45.272889], [1.923559, 4.833548, 29.79186], [1.910641, 4.824293, 38.071624], [1.897924, 4.814576, 46.380006], [4.893805, 4.0115, 28.748047], [4.858641, 4.019707, 37.007575], [4.876651, 4.01782, 45.297436], [5.345499, 6.076291, 22.988582], [5.073532, 5.660967, 31.325122], [5.078215, 5.656345, 39.607816], [5.174414, 5.628558, 47.890497], [3.775602, 2.711261, 31.332886], [3.765785, 2.708345, 39.607816], [3.750853, 2.715217, 47.823198], [0.066647, -0.070813, 25.083767], [0.0, 0.0, 33.403167], [0.006674, 0.000324, 41.676925], [2.975424, 3.022273, 25.133613], [2.948, 2.948, 33.403167], [2.942942, 2.949228, 41.67588], [2.994108, 2.957387, -0.030225], [-0.009212, 0.013649, 29.255477], [0.0, 0.0, 37.539599], [0.030668, 0.005649, 45.806064], [2.969439, 2.947583, 29.267565], [2.948, 2.948, 37.539599], [2.927119, 2.95003, 45.800885], [2.95048, 5.702972, 27.090662], [2.99687, 5.705944, 35.471383], [3.016738, 5.711985, 43.749831], [5.864019, 2.760065, 27.237993], [5.84713, 2.757944, 35.471383], [5.83625, 2.761529, 43.752966], [2.944613, 0.449261, 23.270593], [2.888792, 0.184461, 31.33929], [2.89913, 0.190056, 39.607816], [2.889589, 0.196864, 47.936767], [0.055642, 3.1449, 31.330323], [0.04887, 3.138056, 39.607816], [0.0158, 3.148089, 47.920758]]}}, "run_times": ["r²SCAN relaxation of a strained layer in the DFT code, 4 runs (20 atoms): 39 to 204 s each on 16 vCPUs (AMD EPYC, Intel Xeon).", "r²SCAN bands and permittivity of a strained layer in the DFT code, 2 runs (20 atoms): 88 to 93 s each on 16 vCPUs (AMD EPYC).", "r²SCAN, HSE06, dielectric-dependent hybrid and spin–orbit levels of a strained layer in the DFT code, 2 runs (20 atoms): 158 to 283 s each on 16 vCPUs (AMD EPYC).", "r²SCAN relaxation of the superlattice (120 atoms): 363 s on 16 vCPUs (AMD EPYC)."]}